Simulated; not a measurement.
{"formula": "Sr3LaBi3", "space_group": "P2_13", "property": "spin–orbit splittings at the band edges", "method": {"name": "r²SCAN with spin–orbit coupling", "program": "dft", "known_error": "In our tests on 11 semiconductors with no atom heavier than tellurium, r²SCAN's split-off energies were typically 5% under the measured ones (in Carrier and Wei, arXiv:cond-mat/0403409), while its gaps are usually too narrow, and its spin splittings have had only one test against measurement (Sakano et al., arXiv:1205.3005)."}, "notes": ["The bands, and so the gap, were made self-consistent with spin–orbit coupling, with no atom moved.", "The remaining notes are on the crystal's structure and ground state.", "The ground state's band edges weren't searched for again with spin–orbit coupling, so its gap with that may be too wide. The ground state's two gaps alone don't show whether spin–orbit coupling has inverted the bands.", "Without spin–orbit coupling, the gap in r²SCAN+rVV10 of a compound of Pb, Bi or Po can be far wider than the real one, as it is in PbTe and Bi₂Te₃.", "With spin–orbit coupling a gap in r²SCAN+rVV10 is usually too narrow, unless the bands are inverted, so it needn't be nearer the real one than the gap without."], "caution": "Some of these results are doubtful; see the notes after them.", "values": {"r²SCAN_gap_without_the_coupling_eV": 0.98, "r²SCAN_gap_with_the_coupling_eV": 0.51, "valence_top_at": "Γ", "conduction_bottom_at": "Γ", "valence_spin_splitting_meV": 0, "conduction_spin_splitting_meV": 0}, "structure": {"cell": {"a": 10.04}, "sites": [["Sr", "4a", 0.0709, 0.0709, 0.0709], ["Sr", "4a", 0.574, 0.574, 0.574], ["Sr", "4a", 0.8174, 0.8174, 0.8174], ["La", "4a", 0.3187, 0.3187, 0.3187], ["Bi", "12b", 0.0054, 0.25, 0.3801]], "relaxed_in": "r²SCAN+rVV10", "starting_structure": "a guess, made by putting other elements into another crystal's structure, and relaxing or resizing it with learned potentials"}, "ground_state": {"method": "r²SCAN+rVV10", "program": "dft", "energy_above_hull_meV_per_atom": 0, "magnetic_order": "none"}, "notes_on_the_results": {"notes": ["In so narrow a gap the coupling may have inverted the bands, which this calculation doesn't check.", "Without the coupling, the valence edge at Γ is a threefold level. With it, the second pair of levels there lies under 1 meV lower than the first, and the third 1.05 eV lower. The closest fit to one threefold level has a split-off energy of 1.05 eV. That doesn't count as a value, since without the coupling another level lies 866 meV lower, and the coupling here may be strong enough to mingle the two.", "Without the coupling, the conduction edge isn't a threefold level that lies clear of the other bands, so it gets no split-off energy.", "Spins at the valence edge: the band's two branches lie within 1 meV of each other. At Γ the level is fourfold, or nearly, so no one linear coefficient describes it. In the directions that were tried, a step of 0.004 Å⁻¹ parts the two levels nearest the gap as an α of up to 0.06 eV Å would, which doesn't count.", "Spins at the conduction edge: the band's two branches lie within 1 meV of each other. At Γ the level is fourfold, or nearly, so no one linear coefficient describes it."]}, "run_times": {"this_property": ["r²SCAN single point (28 atoms, 3×3×3 k-mesh): 29 s on 4 vCPUs (AMD EPYC).", "r²SCAN single point (28 atoms, 54 k-points): 16 s on 16 vCPUs (AMD EPYC).", "r²SCAN single point with band energies (28 atoms, 3×3×3 k-mesh, bands at 22 k-points): 37 s on 16 vCPUs (AMD EPYC).", "r²SCAN single point with band energies (28 atoms, 3×3×3 k-mesh, bands at 2 k-points): 39 s on 4 vCPUs (AMD EPYC).", "r²SCAN+SOC single point with band energies (28 atoms, 3×3×3 k-mesh, with a search for the band edges over many further k-points): 5.0 min on 16 vCPUs (AMD EPYC).", "Together these used 99 vCPU-minutes."]}}